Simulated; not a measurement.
{"formula": "MnFeNi14", "space_group": "P4/mmm", "property": "plasma frequency and Fermi velocity", "method": {"name": "r²SCAN", "program": "The DFT code and BoltzTraP2 26.3.1", "known_error": "In our tests on 28 metals, its plasma frequencies missed the measured ones by 13% in the median and were mostly too high, most of all in the magnets Fe and FeSn, at 1.7 and 2.6 times the measured."}, "notes": ["BoltzTraP2 interpolated the bands from 735 irreducible k-points. The sums over the Fermi surface are at 300 K, without spin–orbit coupling. The plasma frequency is Drude's, unscreened. All electrons are taken to have one mean free path λ, which isn't calculated. Correlations that make electrons heavier are left out.", "These are the figures of the magnetic order that is given, and can change much with that order.", "The remaining notes are on the crystal's structure and ground state.", "r²SCAN puts the magnetic metals Cr, Fe and Co too low in energy beside many of their compounds, so one that has been made can seem unstable, most of all where that element is among its competing phases.", "r²SCAN can give a metal moments that are too large, or that the real one lacks, and can choose the wrong order."], "structure": {"cell": {"a": 4.955, "c": 7.006}, "sites": [["Mn", "1a", 0, 0, 0], ["Fe", "1c", 0.5, 0.5, 0], ["Ni", "1b", 0, 0, 0.5], ["Ni", "1d", 0.5, 0.5, 0.5], ["Ni", "2e", 0, 0.5, 0.5], ["Ni", "2f", 0, 0.5, 0], ["Ni", "8r", 0.2515, 0.2515, 0.2532]], "relaxed_in": "r²SCAN", "starting_structure": "a calculated one from the Alexandria database"}, "values": {"plasma_frequency_eV": 5.69, "rms_fermi_velocity_1e5_m_per_s": 3.43, "resistivity_times_mean_free_path_1e-16_ohm_m2": 8.22, "lowest_plasma_frequency_eV": 5.64, "highest_plasma_frequency_eV": 5.72, "resistivity_times_mean_free_path_along_best_axis_1e-16_ohm_m2": 8.08, "resistivity_times_mean_free_path_along_worst_axis_1e-16_ohm_m2": 8.5, "spin_polarisation_of_current_percent": 71}, "ground_state": {"method": "r²SCAN", "program": "dft", "energy_above_hull_meV_per_atom": 17, "magnetic_order": "ferromagnetic"}, "notes_on_the_results": {"notes": ["The plasma frequency is 5.72 eV in the ab plane and 5.64 along c, with a root mean square of 5.69.", "The resistivity times λ is 8.08 × 10⁻¹⁶ Ω m² in the ab plane and 8.50 along c, with a harmonic mean of 8.22.", "The mean plasma frequency is 5.27 eV for the majority spin and 2.15 eV for the minority spin, which add in squares. In these sums the two spins have 0.15 and 0.99 states per eV and atom, with root-mean-square velocities of 8.83 and 1.39 × 10⁵ m/s. With one relaxation time, the current's spin polarisation is 71%, in favour of the majority spin."]}, "run_times": {"this_property": ["r²SCAN single point with band energies, 13 runs (16 atoms, 1,200 k-points, spin-polarised): from 43 s (bands at 140 k-points) to 2.7 min (bands at 160 k-points) on 16 vCPUs, summing to 19 min.", "BoltzTraP2, band interpolation and Boltzmann transport, 4 runs (16 atoms, 27 bands): from 33 s (60 irreducible k-points) to 47 s (735 irreducible k-points) on 4 vCPUs (AMD EPYC), summing to 2.7 min.", "Together these used 5.1 vCPU-hours."]}}